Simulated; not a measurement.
{"formula": "Sr7Zr(BO3)6", "space_group": "R-3", "property": "vacancy", "of": {"defect": "O vacancy", "site": ["O", "18f", 0.0501, 0.8678, 0.1564], "charge": 0}, "method": {"name": "r²SCAN supercell, relaxed in a fixed cell", "program": "dft", "known_error": "In 25 pure metals the vacancy's energy was 0.3 eV from the measured one on average and up to 1.1 eV off, and O's in twelve oxides 0.8 eV and up to 1.9; no alloy or metallic compound was checked, and of magnetic compounds only two oxides, whose O vacancies were 0.3 and 0.9 eV too high."}, "notes": ["It is in a supercell of 128 atoms that repeats every 12.5 Å.", "In the compound the chemical potential of O is at most its element's, and wherever it is lower, the vacancy costs less by as much.", "Only the neutral defect was calculated, though in a crystal with a gap a charged one may cost less.", "An element's sites are numbered in the order in which the structure lists them.", "The remaining notes are on the crystal's structure and ground state.", "The gap in r²SCAN is typically 20 to 30% too narrow, by our tests."], "values": {"formation_energy_with_its_atom_put_in_its_element_eV": 6.44, "the_same_with_no_atom_moved_eV": 6.56, "element_as": "O₂ molecules", "change_of_net_moment_muB": 0.0}, "structure": {"cell": {"a": 12.511, "c": 9.448}, "sites": [["Sr", "3a", 0, 0, 0], ["Sr", "18f", 0.0415, 0.4618, 0.3177], ["Zr", "3b", 0, 0, 0.5], ["B", "18f", 0.055, 0.1997, 0.2426], ["O", "18f", 0.0093, 0.7441, 0.7973], ["O", "18f", 0.0423, 0.1575, 0.3837], ["O", "18f", 0.0501, 0.8678, 0.1564]], "relaxed_in": "r²SCAN", "starting_structure": "a calculated one from the Materials Cloud three-dimensional crystals database, as copied in the data set Massive Atomic Diversity"}, "ground_state": {"method": "r²SCAN", "program": "dft", "energy_above_hull_meV_per_atom": 0, "magnetic_order": "none"}, "notes_on_the_results": {"notes": ["Of the sites that DFT relaxed, the cheapest is O3.", "Relaxing moves the nearest atom, B, by 0.15 Å inwards.", "The crystal's gap in r²SCAN is 4.68 eV, and the vacancy leaves 2.0 electrons in it, about 2.3 eV above the valence band.", "A learned potential (PET-OMat) gave DFT its first guesses, and found no other low minimum by pushing the atoms around this vacancy. Also relaxed: O1, 0.09 eV higher (its largest move is B's 0.14 Å and its highest filled level lies about 2.3 eV above the valence band); O2, 0.12 eV higher (its largest move is B's 0.32 Å, its shortest new contact is B–Zr at 2.86 Å and its highest filled level lies about 2.0 eV above the valence band)."]}, "run_times": {"this_property": ["The learned potential PET-OMat, relaxations of a supercell with a vacancy (127 atoms, 3 defect positions): 2.6 min on 16 vCPUs (AMD EPYC).", "r²SCAN relaxation in a fixed cell, 6 runs (4 k-points): from 47 s (128 atoms, 6 steps) to 2.2 min (127 atoms, 9 steps) on 16 vCPUs (Intel Xeon), summing to 8.5 min.", "r²SCAN single point, 17 runs: from 7 s (32 atoms, 4×4×4 k-mesh) to 4.2 min (127 atoms, 16 k-points) on 16 vCPUs, summing to 19 min.", "r²SCAN single point (32 atoms, 16 k-points): 12 s on 4 vCPUs (Intel Xeon).", "Together these used 8.0 vCPU-hours.", "Its runs, timed or not, include those on the perfect crystal, but not any shared ones behind its element's energy."]}}